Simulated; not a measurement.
{"formula": "Ti2MoCo", "space_group": "P4/mmm", "property": "Bader charges", "method": {"name": "r²SCAN, with Bader's analysis of the density", "program": "our DFT code", "known_error": "In our tests on over 100 crystals, our DFT code's and VASP's mean charges of an element differed by 0.01 e in the median, and by about 0.3 e at most, in perchlorates, where our DFT code's match a calculation with all the electrons."}, "notes": ["A Bader charge is not an oxidation state: in a salt it's usually smaller, and in an alloy it also counts how the atoms share the space.", "Our own script averages the atoms' charges, and gives any maximum of the density on a bond between two like atoms of a non-metal or metalloid to those atoms.", "Electrons between the atoms, as in an electride, count as an atom's unless the density has a maximum there.", "The remaining notes are on the crystal's structure and ground state.", "r²SCAN puts the magnetic metals Cr, Fe and Co too low in energy beside many of their compounds, so one that has been made can seem unstable, most of all where that element is among its competing phases.", "r²SCAN can give a metal moments that are too large, or that the real one lacks, and can choose the wrong order."], "caution": "The crystal's structure or ground state is in some doubt; see the notes after the results.", "values": {"mean_charges_e": {"Ti": 1.19, "Mo": -1.11, "Co": -1.27}, "mean_basin_volumes_Å3": {"Ti": 10.2, "Mo": 20.2, "Co": 17.5}}, "structure": {"cell": {"a": 3.077, "c": 6.135}, "sites": [["Ti", "2g", 0, 0, 0.2578], ["Mo", "1c", 0.5, 0.5, 0], ["Co", "1d", 0.5, 0.5, 0.5]], "relaxed_in": "r²SCAN", "starting_structure": "a calculated one from the Open Quantum Materials Database"}, "ground_state": {"method": "r²SCAN", "program": "our DFT code", "energy_above_hull_meV_per_atom": 46, "magnetic_order": "antiferromagnetic", "kind_of_order_is_decided_in_this_method": false}, "notes_on_the_results": {"notes": ["The remaining notes are on the crystal's structure and ground state.", "The magnetic order is undecided, since the lowest states are too close to rank with confidence."]}, "run_times": {"this_property": ["Our DFT code, r²SCAN single point with Bader charges (16 atoms, 900 k-points, spin-polarised): 67 s on 16 vCPUs (AMD EPYC)."]}}